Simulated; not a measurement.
{"formula": "C12H18CdN10O10P2", "space_group": "P-1", "property": "relaxed structure and formation energy", "method": {"name": "r²SCAN+rVV10", "program": "dft", "known_error": "On molecular and organic crystals with hydrogen in our tests, none with a Hubbard U, it put 14 formation energies 0.1 eV per atom below their measured enthalpies, and made volumes 5% too small, on average. Its competing phases and elements may have used any of our builds. Put on one zero, their energies agreed within 0.13 meV per atom in nine of ten, but about one magnetic run in fifty ended in another state."}, "notes": ["The hull is built from a list of measured and predicted phases of these elements, in the same method. Most of those were relaxed by a learned potential and then loosely by DFT, which in a few left the potential's cell as it was.", "The formation energy leaves out zero-point energy, which matters with so much hydrogen, and in our tests those of compounds rich in N–H bonds lay 0.06 to 0.19 eV per atom below their measured enthalpies.", "The cohesive energy is relative to free atoms, and not to free molecules.", "An organic compound can lie far above the hull and still keep, since its bonds change only over high barriers.", "The groups are judged by their atoms' distances, and leave out bonds to metals.", "A label such as C1 counts that element's sites, in the structure's order.", "Our list of phases has no other structure of this formula, so none was compared.", "In a crystal of molecules, the gap in r²SCAN+rVV10 was typically 35 to 45% narrower than by G₀W₀ in our tests."], "structure": {"cell": {"a": 6.809, "b": 9.15, "c": 9.431, "alpha": 100.31, "beta": 106.43, "gamma": 107.89}, "sites": [["Cd", "1a", 0, 0, 0], ["C", "2i", 0.2165, 0.6687, 0.3921], ["C", "2i", 0.2176, 0.4042, 0.4099], ["C", "2i", 0.2457, 0.8231, 0.461], ["C", "2i", 0.2494, 0.5675, 0.4836], ["C", "2i", 0.3108, 0.6261, 0.6437], ["C", "2i", 0.3398, 0.7825, 0.7075], ["P", "2i", 0.379, 0.249, 0.8884], ["O", "2i", 0.1387, 0.8283, 0.1087], ["O", "2i", 0.2489, 0.3564, 0.8907], ["O", "2i", 0.3031, 0.0991, 0.935], ["O", "2i", 0.3771, 0.1931, 0.7185], ["O", "2i", 0.369, 0.6531, 0.0076], ["N", "2i", 0.146, 0.194, 0.2387], ["N", "2i", 0.1588, 0.3438, 0.2573], ["N", "2i", 0.1941, 0.162, 0.3725], ["N", "2i", 0.24, 0.2932, 0.4824], ["N", "2i", 0.3063, 0.8753, 0.6153], ["H", "2i", 0.0006, 0.7482, 0.1057], ["H", "2i", 0.1703, 0.6266, 0.2684], ["H", "2i", 0.201, 0.767, 0.0518], ["H", "2i", 0.2228, 0.9085, 0.3981], ["H", "2i", 0.3292, 0.9932, 0.6634], ["H", "2i", 0.3254, 0.2505, 0.6413], ["H", "2i", 0.3354, 0.5512, 0.7184], ["H", "2i", 0.323, 0.5318, 0.967], ["H", "2i", 0.3912, 0.8377, 0.8303]], "relaxed_in": "r²SCAN+rVV10", "before_relaxation": {"source": "a measured one from the Crystallography Open Database", "space_group": "P-1", "cell": {"a": 6.958, "b": 9.147, "c": 9.476, "alpha": 100.33, "beta": 105.47, "gamma": 107.67}, "sites": [["Cd", "1a", 0, 0, 0], ["C", "2i", 0.2121, 0.6634, 0.3935], ["C", "2i", 0.216, 0.3979, 0.4099], ["C", "2i", 0.2402, 0.8176, 0.462], ["C", "2i", 0.2483, 0.5631, 0.4842], ["C", "2i", 0.3123, 0.6215, 0.6424], ["C", "2i", 0.34, 0.7774, 0.7061], ["P", "2i", 0.3754, 0.2496, 0.8895], ["O", "2i", 0.13, 0.8238, 0.1037], ["O", "2i", 0.2538, 0.3608, 0.8922], ["O", "2i", 0.2997, 0.104, 0.9412], ["O", "2i", 0.3681, 0.1868, 0.7205], ["O", "2i", 0.3794, 0.6569, 0.0159], ["N", "2i", 0.1412, 0.1873, 0.239], ["N", "2i", 0.1526, 0.3387, 0.2583], ["N", "2i", 0.1954, 0.1557, 0.3718], ["N", "2i", 0.2436, 0.2888, 0.4822], ["N", "2i", 0.3025, 0.8696, 0.6148], ["H", "2i", 0.018, 0.754, 0.105], ["H", "2i", 0.1685, 0.6253, 0.2855], ["H", "2i", 0.193, 0.772, 0.062], ["H", "2i", 0.2158, 0.887, 0.4018], ["H", "2i", 0.321, 0.957, 0.644], ["H", "2i", 0.328, 0.236, 0.658], ["H", "2i", 0.3365, 0.5545, 0.7056], ["H", "2i", 0.347, 0.5574, 0.981], ["H", "2i", 0.3853, 0.8194, 0.8138]]}}, "values": {"formation_energy_eV_per_atom": -0.577, "energy_above_hull_meV_per_atom": 193, "cohesive_energy_eV_per_atom": 4.72, "band_gap_eV": 3.33, "gap_is_direct": false, "least_direct_gap_eV": 3.38, "density_g_per_cm3": 2.06, "volume_Å3_per_atom": 9.68, "magnetic_order": "none", "covalent_groups_of_non_metals_per_formula_unit": {"C6H5N5": 2, "H2PO4": 2, "H2O": 2}, "dimensions_of_bonding": 0, "is_polar": false, "nearest_neighbours_Å": {"O–H": 0.97, "N–H": 1.04, "C–H": 1.08, "N–N": 1.32, "C–N": 1.34, "C–C": 1.37, "P–O": 1.5, "Cd–O": 2.29}, "neighbours": {"Cd": "4 O (2 at 2.29 and 2 at 2.31 Å) and 2 N at 2.33 Å [CdO₄N₂ octahedron, angles 85 to 95°]", "C1 and C5": "1 H at 1.08 Å and 2 C at 1.37 to 1.40 Å (C–C–C 119°)", "C2": "2 N at 1.34 Å and 1 C at 1.45 Å", "C3 and C6": "1 H at 1.08 Å, 1 N at 1.34 Å and 1 C at 1.37 to 1.38 Å (N–C–C 120°)", "C4": "3 C (2 at 1.40 and 1 at 1.45 Å)", "P": "4 O at 1.50 to 1.59 Å", "O1": "2 H at 0.97 and 0.99 Å (105° apart) and 1 Cd at 2.31 Å", "O2": "1 H at 1.49 Å (bonded to another atom) and 1 P at 1.51 Å", "O3": "1 P at 1.50 Å and 1 Cd at 2.29 Å (P–O–Cd 129°)", "O4 and O5": "1 H at 1.02 Å and 1 P at 1.58 to 1.59 Å", "N1": "2 N at 1.32 Å (111° apart) and 1 Cd at 2.33 Å", "N2 and N4": "1 N at 1.32 Å and 1 C at 1.34 Å (N–N–C 104 to 106°)", "N3": "2 N at 1.32 Å (108° apart)", "N5": "1 H at 1.04 Å and 2 C at 1.34 Å (C–N–C 123°)", "H1": "1 O at 0.99 Å, facing 1 O at 1.69 Å (O–H···O 168°)", "H2, H4, H7 and H9": "1 C at 1.08 Å", "H3": "1 O at 0.97 Å, facing 1 O at 1.85 Å (O–H···O 162°)", "H5": "1 N at 1.04 Å, facing 1 O at 1.71 Å (N–H···O 171°)", "H6": "1 O at 1.02 Å, facing 1 N at 1.61 Å (O–H···N 162°)", "H8": "1 O at 1.02 Å, facing 1 O at 1.49 Å (O–H···O 174°)"}, "lowest_mixture_of_other_formulas": [{"formula": "(NH4)7(HPO4)2(PO4)", "space_group": "P2_1", "share_of_atoms": 0.579, "formation_energy_eV_per_atom": -1.047, "structure_is_from": "the Materials Project"}, {"formula": "C", "share_of_atoms": 0.214}, {"formula": "N2", "space_group": "P4_2/mnm", "share_of_atoms": 0.109, "formation_energy_eV_per_atom": -0.047, "structure_is_from": "the Materials Project"}, {"formula": "CdCO3", "space_group": "R-3c", "share_of_atoms": 0.058, "formation_energy_eV_per_atom": -1.547, "structure_is_from": "the Materials Project"}, {"formula": "Cd5(PO4)3(OH)", "space_group": "P6_3", "share_of_atoms": 0.032, "formation_energy_eV_per_atom": -2.005, "structure_is_by_analogy": true}, {"formula": "NH4CH2O2N", "space_group": "Ibam", "share_of_atoms": 0.008, "formation_energy_eV_per_atom": -0.731, "structure_is_from": "the Materials Project"}], "energy_above_that_mixture_meV_per_atom": 193}, "measured": ["Measured at 150 K: a = 6.958 Å, b = 9.147 Å, c = 9.476 Å, α = 100.33°, β = 105.47° and γ = 107.67° (Yang et al., CrystEngComm, 2009; COD 7200170). The relaxed volume is 3.4% smaller. In the measured cell, the relaxed fractional coordinates put every atom but H within 0.09 Å of its measured place, and every H within 0.33 Å. A measured place of H is often rough, above all where it was found with X-rays, which hardly see H and put it too near the atom that it is bonded to."], "notes_on_the_results": {"notes": ["DFT reaches this structure both by itself and after a learned potential has taken the relaxation's first steps. No distortion of lower symmetry was looked for, except any that an order of spins or orbitals brings, so the crystal may be unstable against one.", "Through its 4 O and 2 N, Cd shares corners with 2 P. Through its 4 O, P shares a corner with 1 Cd. That count leaves out C.", "The strongest bonds, judged by their lengths, form separate CdC₁₂P₂O₁₀N₁₀H₁₈ groups, and the shortest contact between those is O–H at 1.49 Å. Between atoms other than H it is O–O at 2.51 Å.", "The formation energy is relative to hcp Cd, graphite, black P (measured enthalpies usually start from red P or else from white P, which lies higher), O₂ molecules, N₂ molecules and H₂ molecules.", "No moments survive from a start with parallel spins.", "The band gap is indirect, from the zone-boundary point k = (0.5, −0.5, 0) to the zone-boundary point k = (0.5, 0, −0.5). The least direct gap lies at the zone-boundary point k = (0.5, −0.5, 0). Here k is in the reciprocal axes of the conventional cell."]}, "run_times": {"relaxation_and_ground_state": ["The learned potential PET-MAD, first guess at the structure, which DFT may not use (53 atoms): 23 s on 4 vCPUs (Intel Xeon).", "r²SCAN+rVV10 single point, 2 runs (53 atoms, 24 k-points, spin-polarised): 17 to 24 s each on 16 vCPUs (Intel Xeon).", "r²SCAN+rVV10 relaxation, 3 runs (53 atoms): from 21 s (12 k-points, 11 steps) to 56 s (24 k-points, 13 steps) on 16 vCPUs (Intel Xeon), summing to 1.8 min.", "r²SCAN+rVV10 single point with band energies, 3 runs (53 atoms, 24 k-points): from 9 s (bands at 30 k-points) to 39 s (bands at 94 k-points) on 16 vCPUs, summing to 57 s.", "Together these used 56 vCPU-minutes."]}}